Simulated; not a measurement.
{"formula": "La6MoO12", "space_group": "R-3", "property": "point defect", "of": {"defect": "La on Mo's site"}, "method": {"name": "r²SCAN supercell at one k-point, searched from several starting structures in PBEsol, corrected for its size, and set against HSE06's band edges", "program": "VASP 6.6.1, with our DFT code for the band edges and the permittivity, and pydefect 0.10.1 for the correction", "known_error": "This sort of defect wasn't checked systematically, but donors' levels deeper than 0.1 eV were 0.4 eV from measured ones on average, and anion vacancies' 0.6 eV, and localised holes were up to 0.8 eV too deep; formation energies were 0.5 eV off for Schottky and Frenkel pairs, nearly all in halides, and a like calculation of neutral oxygen vacancies was 0.8 eV off."}, "notes": ["Charges from +1 to −3 were calculated, in a supercell of 57 atoms whose images lie 9.9 Å apart. There, at one mean-value k-point, away from Γ, VASP relaxed 17 defect structures with PBEsol, and then, with r²SCAN, the best at each charge that the defect held. A relaxation stops, often at its first step in the second functional, once it is predicted to gain under 4 meV more in the first or 8 meV in the second, and that gain is counted. One that runs out of steps may have up to 50 meV left. The size correction (after Kumagai and Oba) uses a static permittivity of 22 to 36 by axis.", "The remaining notes are on the crystal's structure and ground state.", "The gap in r²SCAN is typically 20 to 30% too narrow, by our tests."], "caution": "Some of these results are doubtful; see the notes after them.", "structure": {"cell": {"a": 10.294, "c": 9.939}, "sites": [["La", "18f", 0.0482, 0.2566, 0.6486], ["Mo", "3a", 0, 0, 0], ["O", "18f", 0.0375, 0.2277, 0.4046], ["O", "18f", 0.0403, 0.1754, 0.8939]], "relaxed_in": "r²SCAN", "starting_structure": "a calculated one from the Alexandria database"}, "values": {"host_band_gap_eV": 3.72, "stable_charges": [0, -1, -2, -3], "further_charges_may_be_stable": true, "transition_levels": [{"charges": "0/-1", "above_valence_band_eV": null, "below_conduction_band_eV": null}, {"charges": "-1/-2", "above_valence_band_eV": null, "below_conduction_band_eV": null}, {"charges": "-2/-3", "above_valence_band_eV": 0.96, "below_conduction_band_eV": 2.76, "kind": "hole localised at the defect"}], "formation_energy_with_fermi_level_at_valence_band_top_eV": {"0": null, "-1": 4.93, "-2": 5.38, "-3": 6.34}, "formation_energy_with_fermi_level_in_mid_gap_eV": 0.75, "growth_for_these_energies": {"favours_the_defect": "most", "chemical_potentials_from_elements_at_0_K_eV": {"La": -7.56, "Mo": -6.9}, "in_equilibrium_with": ["the phases into which the crystal would decompose, in its place", "O₂ gas at 1000 K and 1 bar", "solid La₂O₃ from the Materials Project", "solid La₂MoO₆ from the Materials Project"]}, "opposite_growth": {"chemical_potentials_from_elements_at_0_K_eV": {"La": -4.79, "Mo": -1.37}, "in_equilibrium_with": ["the phases into which the crystal would decompose, in its place", "solid La₂O₃ from the Materials Project", "solid La₂MoO₆ from the Materials Project", "solid La₄Mo₂O₁₁ from the Materials Project"], "adds_to_formation_energy_eV": 2.77}, "unpaired_electrons": {"-1": 0, "-2": 1, "-3": 0}, "capture_of_a_carrier": {"charge_before": -2, "captures": "electron", "zero_phonon_line_eV": 2.76, "relaxation_energy_eV": 0.81, "mean_phonon_energy_meV": 49, "huang_rhys_factor": 16.5, "classical_barrier_to_nonradiative_capture_eV": 1.19, "emission_peak_if_radiative_eV": 1.96, "emission_width_at_300_K_eV": 0.54}}, "ground_state": {"method": "r²SCAN", "program": "our DFT code", "energy_above_hull_meV_per_atom": 8, "magnetic_order": "none"}, "notes_on_the_results": {"notes": ["Aligned by the mean electrostatic potential, HSE06's valence-band top lies 0.66 eV below r²SCAN's, and its conduction-band bottom 0.29 eV above r²SCAN's, whose gap is 2.78 eV with the supercell's settings. Unless it is said below, a deep level stays put while those edges move, so its depth changes by that edge's shift.", "The level (0/−1) isn't settled: at a charge of 0, its hole might trap itself in so polar a crystal, and no distortion that would trap it was calculated. The level (−1/−2) isn't settled, since if the localised hole comes out too deep, it comes out too near the valence band. The crossing (−1/−3) doesn't depend on that, and lies 0.71 eV above the valence-band top. At the level (−2/−3) the hole is localised on a pair of O that were 4.78 Å apart. Its energy is taken from the orbital that it empties, in the distorted cell with that orbital filled, since r²SCAN would spread it out, and moves with the valence-band top from r²SCAN to HSE06. It isn't known whether the defect can turn positive.", "At a charge of −3, it has 6 O at 2.39 Å, where Mo had 6 O at 1.95 Å. At a charge of −1, it has 6 O at 2.26 to 2.41 Å, where Mo had 6 O at 1.95 Å, and lies 0.3 Å off the site, and 2 O atoms have moved 0.7 to 0.8 Å off their sites, and two O have formed a bond of 1.51 Å. At a charge of −2 the defect has the localised hole. It is shared by two O, which close from 4.78 to 4.54 Å and hold 36% of its orbital each.", "These energies put the crystal 8 meV per atom above its competing phases of other formulas, which is within the functional's error, so it is taken as level with them, which narrows the chemical potentials' range or fixes them.", "At a charge of −2 the defect can capture an electron from the conduction-band bottom, which frees 2.76 eV. The atoms then move, by 2.3 amu^½ Å in mass-weighted distance, and give 0.81 eV to phonons, so the emission peaks at 1.96 eV. Of that relaxation, 0.37 eV is the correction for the cell's size, mostly for the ions' polarisation beyond it. The motion and its forces are only those within the cell. By the forces that set off that motion, the phonons' mean energy is 49 meV, and so the Huang–Rhys factor is 17. That makes the band 0.47 eV wide at half its height in the cold, and 0.54 eV at 300 K. The two states' parabolas cross 1.2 eV up, which is the classical barrier to capture without light. Any error in HSE06's gap passes into these energies. Stiff modes rule the phonons' mean energy, so the Huang–Rhys factor is a lower bound. The electron is taken from its band's edge, though by this method it first traps itself in this crystal, by 0.79 eV, which would lower the zero-phonon line by as much. In our tests in GaN, this method's emission peaks were 0.15 to 0.9 eV too low.", "At a charge of −1 at least one starting structure didn't settle, or rearranged the whole cell, and is left out. Where La has a partly filled d or f shell, its levels are less sure, since r²SCAN misplaces such a shell.", "These further numbers aren't settled. A state at a charge of 0 isn't counted, since this method can't put a further, loosely held hole on the same footing as the trapped first one. If it is counted, then by r²SCAN's own states, at +1, 0, −1, −2 and −3, without the trapped one, (0/−1) lies 0.09 eV above the valence-band top. A carrier in a wide orbital is counted from its band edge there, and moves with it from r²SCAN to HSE06. The energy of so spread a hole depends on the cell. At its one k-point, the perfect crystal's highest filled level lies 0.05 eV below the valence-band top.", "By this method a hole also traps itself in the perfect crystal, by 0.69 eV, so no more than the rest of its depth binds it to the defect.", "These numbers aren't settled, and are only for information. With the Fermi level at the valence-band top, the formation energy came out at 4.88 eV or less at a charge of 0. A bound isn't a run's energy, but that of the next charge with a weakly bound carrier added. Counted from the valence-band top, the runs put the level (−1/−2) at 0.45 eV.", "O₂ is taken as no richer than at 1000 K and 1 bar, and all else is at 0 K. With the Fermi level less than 1.61 eV below the conduction-band bottom its energy is below zero, so it would form until it had pushed the Fermi level back.", "The charge −2 is stable by only 0.25 eV, which is within this method's error, so it may not be stable at all. This La has no valence electron left to give once the defect's charge is −3, so at −1 the further holes are on the host's atoms. Only the nearest neighbours are listed, so longer bonds may be left out. In such a compound of Mo, HSE06's gap may be too wide as well as too narrow, and the levels' depths err with it. The edges' error also passes into the formation energies of charged states, and of those with a shallow or localised carrier."]}, "run_times": {"this_property": ["Our DFT code, r²SCAN single point (19 atoms, 54 k-points): 9 s on 4 vCPUs (Intel Xeon 6975P-C).", "Our DFT code, HSE06 single point with band energies (19 atoms, 54 k-points, bands at 2 k-points): 2.5 min on 16 vCPUs (AMD EPYC).", "Our DFT code, r²SCAN single point with band energies (19 atoms, 81 k-points, bands at 4 k-points): 19 s on 4 vCPUs (Intel Xeon Platinum 8488C).", "Our DFT code, r²SCAN DFPT Γ-point phonons, permittivity and Born charges with their ground state (19 atoms, 54 k-points, further k-points of its own for the field's response): 2.0 min on 4 vCPUs (Intel Xeon 6975P-C).", "pydefect, finite-size charge corrections, 24 runs: 2 to 5 s each on 4 vCPUs (AMD EPYC), summing to 70 s.", "Its runs, timed or not, include those on the perfect crystal, and any on an element, but not those behind its hull of competing phases."]}}